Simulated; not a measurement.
{"formula": "Eu2SnBr6", "space_group": "R-3m", "property": "Mössbauer parameters", "of": {"nucleus": "151Eu"}, "method": {"name": "r²SCAN+rVV10", "program": "dft", "known_error": "In our tests its isomer shifts missed 26 measured ones by 1.3 mm/s on average, of a range of 14."}, "notes": ["The parameters are for atoms at rest. Velocities are for the γ ray of 21.54 keV. The coupling is eQVzz, for the ground level's tabulated quadrupole moment Q of +903 mb (Stone, IAEA, INDC(NDS)-0833, 2021).", "The isomer shift is against EuF₃, from the density at the nucleus by a straight line that is fitted to the measured shifts of 26 sites. It spreads the shifts of Eu(II) about half as widely again as they are measured. For Eu(III) it has held only in oxides and a fluoride. Beside Cl and Br, r²SCAN left that ion partly divalent, and its shift 4 mm/s too low. We haven't compared this nucleus's calculated couplings with measured ones.", "Spin–orbit coupling is left out, which can move the gradients at and beside Eu and Sn. In our tests it moved some heavy elements' by next to nothing, and Bi's in Bi₂Se₃ by over half.", "The gradients are those of the magnetic state, whose order, uneven filling of the orbitals or slight distortion can give a site a gradient or an asymmetry that the structure's symmetry forbids.", "In a metal, Eu that is really trivalent or of intermediate valence can come out too nearly divalent, with a shift that is several mm/s too low.", "The remaining notes are on the crystal's structure and ground state.", "r²SCAN can make the volume of a compound of divalent Eu 5% too small."], "caution": "The crystal's structure or ground state is in some doubt; see the notes after the results.", "structure": {"cell": {"a": 4.414, "c": 55.668}, "sites": [["Eu", "6c", 0, 0, 0.4439], ["Sn", "3a", 0, 0, 0], ["Br", "6c", 0, 0, 0.0819], ["Br", "6c", 0, 0, 0.1939], ["Br", "6c", 0, 0, 0.3046]], "relaxed_in": "r²SCAN+rVV10", "starting_structure": "a calculated one from the Open Quantum Materials Database"}, "values": {"sites": {"Eu": {"isomer_shift_mm_per_s": -13.4, "quadrupole_coupling_mm_per_s": 5.5, "Vzz_1e21_V_per_m2": 4.37, "asymmetry": 0, "Vzz_axis": "along c"}}}, "ground_state": {"method": "r²SCAN+rVV10", "program": "dft", "energy_above_hull_meV_per_atom": 61, "magnetic_order": "ferromagnetic", "kind_of_order_is_decided_in_this_method": false}, "notes_on_the_results": {"notes": ["No hyperfine field is given, since in our tests at Eu and Gd its contact part was 3 to 8 times the whole measured field.", "The remaining notes are on the crystal's structure and ground state.", "The magnetic order is undecided, since the lowest states are too close to rank with confidence.", "r²SCAN puts europium's filled 4f states too high, which often closes a gap, and then makes its magnetic order unreliable. In that functional the crystal's electrons nearly fill whole bands, so the real one may well be a semiconductor.", "Spin–orbit coupling takes the ground state's density of states at the Fermi level from 0.15 to 0.28 per eV per atom.", "r²SCAN+rVV10 can choose the wrong magnetic order in a metal."]}, "run_times": {"this_property": ["r²SCAN+rVV10 single point with electric field gradients, 2 runs (9 atoms, spin-polarised): 24 s (675 k-points) and 41 s (1,568 k-points) on 16 vCPUs (AMD EPYC)."]}}